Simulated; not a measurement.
{"formula": "Bi2MoO6", "space_group": "Cmce", "property": "effective masses", "method": {"name": "r²SCAN without spin–orbit coupling or phonons, as the bare bands' conductivity masses, averaged over each edge's carriers at 300 K", "program": "The DFT code and BoltzTraP2 26.3.1"}, "notes": ["A carrier's mass is the harmonic mean over directions.", "The distance to the next band is the least at one k-point, among the states within 0.1 eV of the edge.", "Spin–orbit coupling on its heavy atoms can change the masses markedly.", "Coordinates of k are in the reciprocal axes of the conventional cell.", "The remaining notes are on the crystal's structure and ground state.", "A real form can lie above another if it is made at high pressure or temperature. DFT can also misrank two forms, as r²SCAN puts rutile above anatase, and hcp Co above bcc.", "The ground state's two gaps alone don't show whether spin–orbit coupling has inverted the bands."], "caution": "Some of these results are doubtful; see the notes after them.", "values": {"electron_mass_mₑ": 0.38, "electron_masses_by_direction_mₑ": {"along a": 0.22, "along c": 0.31, "along b": 15}, "electron_density_of_states_mass_mₑ": 0.75, "effective_density_of_conduction_states_at_300_K_per_cm3": 1.6e+19, "conduction_bottom_at": "Γ", "distance_to_the_next_conduction_band_eV": 1.85, "hole_mass_mₑ": 2.1, "hole_masses_by_direction_mₑ": {"along c": 1.8, "along b": 1.9, "along a": 2.7}, "hole_density_of_states_mass_mₑ": 7.7, "effective_density_of_valence_states_at_300_K_per_cm3": 5.4e+20, "valence_top_at": "near k = (0.25, 1, 0.2)", "distance_to_the_next_valence_band_eV": 0.0}, "structure": {"cell": {"a": 5.374, "b": 16.633, "c": 5.387}, "sites": [["Bi", "8f", 0, 0.1726, 0.4769], ["Mo", "4a", 0, 0, 0], ["O", "8e", 0.25, 0.2499, 0.25], ["O", "8e", 0.25, 0.4813, 0.25], ["O", "8f", 0, 0.1099, 0.0767]], "relaxed_in": "r²SCAN", "starting_structure": "a calculated one from the Materials Project"}, "ground_state": {"method": "r²SCAN", "program": "dft", "energy_above_hull_meV_per_atom": 59, "magnetic_order": "none"}, "notes_on_the_results": {"notes": ["The gap of these bands, 0.45 eV, is well under HSE06's with spin–orbit coupling, 1.02, so a light band's mass is probably too light.", "The remaining notes are on the crystal's structure and ground state.", "The crystal lies 59 meV per atom above another structure of this formula, a measured one (COD 9011351) in space group Pca2_1.", "In r²SCAN, a gap as narrow as this crystal's is often half the real one, or less."], "on_the_method": {"known_error": "These bands' gap is far from HSE06's, which our tests don't cover, and a light band's mass can then be off by a factor of two or more."}}, "run_times": {"this_property": ["r²SCAN single point with band energies, 6 runs (18 atoms, 120 k-points): from 6 s (bands at 50 k-points) to 39 s (bands at 320 k-points) on 16 vCPUs (AMD EPYC), summing to 2.8 min.", "r²SCAN single point with band energies (18 atoms, 120 k-points, bands at 1 k-point): 20 s on 4 vCPUs (AMD EPYC).", "BoltzTraP2, band interpolation and Boltzmann transport (18 atoms, 5 bands, 792 irreducible k-points): 22 s on 4 vCPUs (AMD EPYC).", "Together these used 48 vCPU-minutes."]}}